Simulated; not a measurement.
{"property": "migration barrier, by several methods", "host": "Sc2O3", "host_structure": "bixbyite", "defect": "interstitial Li", "charge": 1, "unpaired_electrons": 0, "definition": "The highest point of the lowest path that was found on which the guest can travel without end in at least one direction, counted from the defect's lowest form (a form is a relaxed local minimum), at a fixed charge and spin. As for diffusion in equilibrium, the path needn't pass through that form, though a guest that starts there has to get out of it first. The guest may take a host atom's site while that atom stays beside it (within 3.3 Å for the lowest form, unless the path has a lower one, and about 4.7 Å on the way, or 0.3 Å more in the larger cell). It leaves out the energy to form the defect, and any trapping at others. That path is r²SCAN's, for travel in all three dimensions. Only this charge was tried. It needn't be the stable one at a given Fermi level.", "in_every_method": "The structures are r²SCAN's, in fixed supercells on the host's r²SCAN lattice, and the other methods' values are at those. A method shares the doubts of those that it builds on. There is no zero-point, thermal or spin–orbit term, and the two functionals have no added dispersion term. The values are for supercells with no spin polarisation, and a state with opposite moments on two parts of the defect can be lower. A charged cell has a uniform background, and no correction, which would nearly cancel in a barrier.", "check_against_measurements": "The only measured barriers of interstitials in oxides were of H, Li and He in TiO₂, SnO₂ and In₂O₃. The methods agreed far better with each other than with those. The search can miss a lower form or path, which no later method would mend, and a measured barrier can include trapping or be along a harder direction.", "methods": [{"method": "r²SCAN", "program": "dft", "how": "Plane-wave PAW DFT, on the host's r²SCAN lattice, with the supercell fixed and all atoms free. Forms were relaxed from many starts and joined by climbing-image elastic bands, in r²SCAN at 420 eV, in 80 sites with one mean-value k-point. The search then went on from its low forms and hops in 320 sites with the Γ point. In all it took 76 relaxations and 25 bands in r²SCAN. r²SCAN's barrier is from single points on the deciding structures, at 520 eV with one mean-value k-point. Those runs were made earlier, and aren't among the times below.", "known_error": "It missed 5 measured barriers in oxides by 0.42 eV on average (at worst 1.16 too low).", "barrier_eV": 0.52}, {"method": "HSE06", "program": "dft", "how": "r²SCAN's value, plus the change from r²SCAN to HSE06 in self-consistent single points, in 80 sites at 520 eV with one mean-value k-point.", "known_error": "It missed 5 measured barriers in oxides by 0.44 eV on average (at worst 1.17 too low).", "barrier_eV": 0.54}, {"method": "RPA+ on r²SCAN's orbitals", "program": "dft", "how": "r²SCAN's value, plus the change from r²SCAN to exact exchange with random-phase correlation and a local short-range correction, evaluated once on r²SCAN's orbitals. That is for the whole cell of 80 sites at 500 eV, without the cores' correlation, at the one k-point (½, ½, 0).", "known_error": "It missed 5 measured barriers in oxides by 0.47 eV on average (at worst 1.16 too low). Another k-point moved its change by up to 0.24 eV in a test with a small gap, and by 0.03 or less in four others.", "barrier_eV": 0.54, "each_run_with_its_scf": ["15.0 minutes on 32 vCPUs, with 20 GiB", "15.9 minutes on 32 vCPUs, with 20 GiB"]}, {"method": "RPA+ on HSE06's orbitals", "program": "dft", "how": "HSE06's value, plus the change from HSE06 to exact exchange with random-phase correlation and a local short-range correction, evaluated once on HSE06's orbitals. That is for the whole cell of 80 sites at 500 eV, without the cores' correlation, at the one k-point (½, ½, 0).", "known_error": "It missed 5 measured barriers in oxides by 0.47 eV on average (at worst 1.16 too low). Other k-points moved its change by up to 0.05 eV in five hops in Si and Ge.", "barrier_eV": 0.54, "each_run_with_its_scf": ["17.5 minutes on 32 vCPUs, with 22 GiB", "17.7 minutes on 32 vCPUs, with 22 GiB"]}, {"method": "CCSD(T) embedded in RPA+", "program": "dft", "how": "The value in RPA+ on HSE06's orbitals, plus the change when coupled cluster with singles, doubles and perturbative triples replaces it for 50 electrons on and around 1 Li, 4 O and 2 Sc, in the same cell and at the same k-point. It keeps about 8 to 11 virtual natural orbitals for each occupied one, with an MP2 correction for more. The rest of the crystal stays in RPA+.", "known_error": "It missed 5 measured barriers in oxides by 0.46 eV on average (at worst 1.13 too low). A larger region or more virtual orbitals moved it by up to 0.03 eV in five simple closed-shell hops.", "barrier_eV": 0.52, "each_run_with_its_scf_and_rpa": ["38.3 minutes on 32 vCPUs, with 26 GiB", "38.0 minutes on 32 vCPUs, with 27 GiB"]}], "warnings_in_those_runs": {"correlation_precision": "With these settings, the correlated method runs partly below double precision."}, "structures": {"about": "r²SCAN's places in the smaller cell, in Å, of the atoms near the change, at the minimum and then at the saddle, where like atoms are paired by nearness. The saddle needn't lie beside the minimum, so the arrows needn't show a single hop, and an atom's periodic image may be nearer to the guest than the place that is shown. A star marks CCSD(T)'s region.", "unit_cell_ang": [[9.835, 0.0, 0.0], [0.0, 9.835, 0.0], [0.0, 0.0, 9.835]], "supercell_ang": [[0.0, 9.835, 0.0], [9.835, 0.0, 0.0], [0.0, 0.0, -9.835]], "atoms": ["Li* 0.00 0.00 0.00 → -0.65 0.70 0.53", "O* -1.06 -0.93 1.06 → -1.10 -0.91 1.07", "O* 1.06 0.93 1.06 → 1.01 0.96 1.08", "O* -1.11 1.29 -1.08 → -1.17 1.34 -1.09", "O* 1.12 -1.29 -1.08 → 1.15 -1.36 -1.15", "Sc* 0.37 2.55 -0.25 → 0.43 2.63 -0.31", "Sc* -2.57 -0.05 -0.26 → -2.68 -0.13 -0.35", "Sc 0.00 0.00 2.66 → 0.04 -0.06 2.73", "Sc 0.00 0.00 -2.44 → 0.00 0.00 -2.34", "O -1.51 -1.31 -1.63 → -1.54 -1.31 -1.63", "O 1.51 1.31 -1.63 → 1.51 1.33 -1.62", "Sc 2.57 0.05 -0.26 → 2.46 0.02 -0.23", "Sc -0.37 -2.55 -0.25 → -0.36 -2.47 -0.23", "O -3.40 1.27 1.16 → -3.39 1.25 1.12", "O -1.17 3.53 0.70 → -1.15 3.52 0.70", "O -1.52 1.29 3.31 → -1.51 1.27 3.29", "Sc -2.46 2.80 2.23 → -2.46 2.79 2.22"]}, "run_times": ["r²SCAN single point, in the DFT code, 2 runs (81 atoms): 9 to 10 s each on 16 vCPUs (AMD EPYC).", "HSE06 single point, in the DFT code, 2 runs (81 atoms): 38 to 42 s each on 16 vCPUs (AMD EPYC).", "RPA+ single point on r²SCAN's orbitals, in the DFT code, 2 runs (81 atoms): 901 to 957 s each on 32 vCPUs (AMD EPYC).", "RPA+ single point on HSE06's orbitals, in the DFT code, 2 runs (81 atoms): 1,049 to 1,062 s each on 32 vCPUs (AMD EPYC).", "CCSD(T) within RPA+ single point on HSE06's orbitals, in the DFT code, 2 runs (81 atoms): 2,285 to 2,300 s each on 32 vCPUs (AMD EPYC)."]}